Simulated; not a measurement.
{"formula": "NpSnBr6", "space_group": "C2/m", "property": "one free layer's structure and bands, and the energy to peel it off the crystal", "method": {"name": "r²SCAN+rVV10, with HSE06 for the gap that is marked so", "program": "dft", "known_error": "Layers with moments or a Hubbard U are all but untested against measurement, and in our tests of r²SCAN+rVV10 on others its exfoliation energies lay within the wide scatter of measurements for three crystals and 35% under the one measurement for a fourth, the gaps of 11 monolayers were on average a fifth narrower than tunnelling spectra give on a substrate (which itself narrows them), and the ionisation energies of three dichalcogenides were within 0.15 eV of the usual values on a substrate, so that with the narrow gaps their affinities came out 0.4 to 0.6 eV too large, while wide-gap BN's ionisation energy was 1.5 eV too small. Those tests were all without HSE06."}, "notes": ["The gap is called direct or indirect in the zone of the layer's magnetic cell.", "Here k is in the reciprocal vectors of the layer's cell.", "The f electrons may fill other orbitals in each run in HSE06 or with spin–orbit coupling, which isn't checked, so those gaps are less sure.", "The layer's other figures leave out spin–orbit coupling.", "The free layer keeps the order of spins that it has within the crystal, and no other was tried.", "The shortest contact between the crystal's layers is Br–Br.", "The layer was relaxed with about 14 Å of vacuum between its images, keeping its symmetry, and wasn't tested for distortions or unstable vibrations. Its cell is converged to about 0.3% by its stress, with any steps made between relaxations in fixed cells.", "The space group and the ground state are the bulk crystal's, as are the sizes of the errors in the later notes, though their warnings about the method hold for the layer too.", "The remaining notes are on the crystal's structure and ground state.", "A partly filled 5f shell has several states in r²SCAN, and a calculation can end in one that is up to 0.1 eV per atom above the lowest, with another gap and another ranking of the magnetic orders.", "The ground state's moments on neptunium are the spins alone, without the orbital moments that spin–orbit coupling brings. The real moments on neptunium, and their order, may be quite different, or they may vanish.", "r²SCAN puts the filled 5f levels of neptunium too high and the empty ones too low, so the real gap may be much wider than r²SCAN's, as it was by 1.5 to 2 eV in our tests of three dioxides.", "r²SCAN+rVV10 can choose the wrong magnetic order, or give one to a crystal that really has none."], "caution": "Some of these results are doubtful; see the notes after them.", "values": {"exfoliation_energy_meV_per_Å2": 12.1, "exfoliation_energy_meV_per_atom": 73, "layer_band_gap_eV": 1.13, "layer_gap_is_direct": null, "layer_least_direct_gap_eV": 1.16, "layer_least_direct_gap_at": "k = (0.5, −0.5)", "layer_band_gap_hse06_eV": 1.92, "layer_band_gap_with_spin_orbit_eV": 1.1, "layer_ionisation_energy_eV": 6.61, "layer_electron_affinity_eV": 5.49, "layer_magnetic_order": "antiferromagnetic", "layer_thickness_between_outermost_nuclei_Å": 3.84, "layer_strain_when_freed_percent": {"least": -0.3, "greatest": 0.4}, "layer_spacing_in_the_crystal_Å": 5.78, "shortest_contact_between_layers_Å": 3.86}, "structure": {"free_layer": {"layer_group_in_its_standard_setting": "p112/m", "cell": {"a": 7.092, "b": 13.932, "gamma": 102.58}, "columns": ["element", "x", "y", "height_Å", "moment_within_its_sphere_μB"], "atoms": [["Np", 0.0, 0.0, 0.0, 3.0], ["Np", 0.5, 0.5, 0.0, -3.0], ["Sn", 0.25, 0.75, 0.0, 0.0], ["Sn", 0.75, 0.25, 0.0, 0.0], ["Br", 0.1188, 0.8822, -1.92, -0.03], ["Br", 0.3812, 0.6178, -1.92, 0.03], ["Br", 0.6188, 0.3822, -1.92, 0.03], ["Br", 0.8812, 0.1178, -1.92, -0.03], ["Br", 0.1379, 0.378, 0.0, 0.02], ["Br", 0.3621, 0.122, 0.0, -0.02], ["Br", 0.6379, 0.878, 0.0, -0.02], ["Br", 0.8621, 0.622, 0.0, 0.02], ["Br", 0.1188, 0.8822, 1.92, -0.03], ["Br", 0.3812, 0.6178, 1.92, 0.03], ["Br", 0.6188, 0.3822, 1.92, 0.03], ["Br", 0.8812, 0.1178, 1.92, -0.03]], "relaxed_in": "r²SCAN+rVV10"}, "bulk_crystal": {"cell": {"a": 7.113, "b": 11.553, "c": 7.063, "beta": 106.47}, "sites": [["Np", "2a", 0, 0, 0], ["Sn", "2d", 0, 0.5, 0.5], ["Br", "4i", 0.2549, 0, 0.7709], ["Br", "8j", 0.2283, 0.1659, 0.2441]], "relaxed_in": "r²SCAN+rVV10", "starting_structure": "a calculated one from the Alexandria database"}}, "ground_state": {"method": "r²SCAN+rVV10", "program": "dft", "energy_above_hull_meV_per_atom": 57, "magnetic_order": "antiferromagnetic"}, "notes_on_the_results": {"notes": ["The layer's gap comes out indirect, with its valence top at Γ and its conduction bottom at k = (0.5, 0), but by under 0.1 eV, too little for the method to settle.", "In HSE06, by the DFT code, at the same positions and without spin–orbit coupling, the layer's gap is 1.92 eV. The crystal's gap in HSE06 is 1.86 eV.", "In the DFT code's r²SCAN+rVV10, the layer's gap is 1.10 eV with spin–orbit coupling and 1.13 eV without. The run with the coupling was started with the spins along the layer's normal.", "The cell given is the layer's magnetic one, with 2 times the area of its chemical cell.", "The layer keeps about the crystal's gap, which suggests that its f electrons fill the same orbitals. If they don't, the exfoliation energy may be far off."]}, "run_times": {"this_property": ["r²SCAN+rVV10 single point, 7 runs (16 atoms, spin-polarised): from 24 s (40 k-points) to 4.7 min (8 k-points, cell with vacuum) on 16 vCPUs, summing to 12 min.", "r²SCAN+rVV10 relaxation in a fixed cell, 5 runs (16 atoms, 8 k-points, spin-polarised, cell with vacuum): from 3.6 min to 7.8 min (both of those: 4 steps) on 16 vCPUs (Intel Xeon), summing to 29 min.", "r²SCAN+rVV10 single point with band energies, 5 runs (16 atoms, spin-polarised, cell with vacuum): from 94 s to 3.6 min (both of those: 8 k-points, bands at 33 k-points) on 16 vCPUs, summing to 12 min.", "HSE06 single point with band energies, 4 runs (16 atoms, spin-polarised): from 8.1 min (18 k-points, bands at 7 k-points) to 22 min (3 k-points, bands at 4 k-points, cell with vacuum) on 32 vCPUs (Intel Xeon), summing to 62 min.", "PBEsol+U single point, 4 runs (16 atoms, spin-polarised): from 22 s to 2.3 min (both of those: 4 k-points) on 4 vCPUs (Intel Xeon), summing to 4.3 min.", "PBEsol+U single point (16 atoms, 2 k-points, spin-polarised, cell with vacuum): 76 s on 16 vCPUs (Intel Xeon).", "PBEsol+U search for the lowest filling of the orbitals, 2 runs (16 atoms, spin-polarised, light settings): 2.0 min (4 k-points) and 5.7 min (2 k-points, cell with vacuum) on 4 vCPUs (Intel Xeon).", "r²SCAN+rVV10+SOC single point with band energies (16 atoms, 6 k-points, bands at 13 k-points, cell with vacuum): 9.2 min on 16 vCPUs (Intel Xeon).", "Together these used 51 vCPU-hours."]}}